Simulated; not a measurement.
{"formula": "AgCuO2", "space_group": "C2/m", "property": "point defect", "of": {"defect": "Cl on O's site"}, "method": {"name": "r²SCAN supercell at one k-point, searched from several starting structures in PBEsol, relaxed in VASP, given its energies by single points in our DFT code, corrected for its size, and set against HSE06's band edges", "program": "VASP 6.6.1 for the supercells' structures, with our DFT code for their energies, our DFT code for the band edges and the permittivity, and pydefect 0.10.1 for the correction", "known_error": "Twenty donors' levels were 0.15 eV from measured ones on average, but the seven deeper than 0.1 eV were 0.4 off and the worst 1.4; formation energies were 0.5 eV off for Schottky and Frenkel pairs, nearly all in halides, and a like calculation of neutral oxygen vacancies was 0.8 eV off; those tests had no host whose gap r²SCAN closes. All those tests but the oxygen vacancies' had VASP's energies for the supercells, and not our DFT code's. The cells weren't relaxed again in our DFT code, which would usually change the energies only slightly. A capture's relaxation and emission peak are more sensitive to that."}, "notes": ["Charges from +3 to −1 were calculated, in a supercell of 80 atoms whose images lie 10.2 Å apart. There, at one mean-value k-point, away from Γ, VASP relaxed 15 defect structures with PBEsol, and then, with r²SCAN, the best at each charge that the defect held. A relaxation stops, often at its first step in the second functional, once it is predicted to gain under 4 meV more in the first or 8 meV in the second, and that gain is counted. One that runs out of steps may have up to 50 meV left. The size correction (after Kumagai and Oba) uses a static permittivity of 6 to 22 by axis, from our DFT code's perturbation theory with r²SCAN. That functional gives this crystal next to no gap, so the permittivity is a rough one, from a coarse k-mesh that avoids the points of high symmetry, and with the response to a field in HSE06.", "The remaining notes are on the crystal's structure and ground state.", "A real form can lie above another if it is made at high pressure or temperature. DFT can also misrank two forms, as r²SCAN puts rutile above anatase, and hcp Co above bcc.", "r²SCAN binds monovalent Cu in oxides too weakly against divalent Cu and the metal, by about 0.1 eV for each Cu atom in our test against measurement. So it makes Cu₂O unstable against CuO and Cu, though the real one is stable."], "caution": "Some of these results are doubtful; see the notes after them.", "structure": {"cell": {"a": 6.18, "b": 2.781, "c": 5.909, "beta": 108.84}, "sites": [["Ag", "2a", 0, 0, 0], ["Cu", "2d", 0, 0.5, 0.5], ["O", "4i", 0.1324, 0, 0.7047]], "relaxed_in": "r²SCAN", "starting_structure": "a measured one from the Crystallography Open Database"}, "values": {"host_band_gap_eV": 0.89, "stable_charges": [1, 0], "further_charges_may_be_stable": true, "transition_levels": [{"charges": "+1/0", "above_valence_band_eV": 0.58, "below_conduction_band_eV": 0.31}], "formation_energy_with_fermi_level_at_valence_band_top_eV": {"+1": 1.16, "0": 1.74, "-1": 3.1}, "formation_energy_with_fermi_level_in_mid_gap_eV": 1.6, "growth_for_these_energies": {"chemical_potentials_from_elements_at_0_K_eV": {"Cl": -1.22, "O": -0.33}, "in_equilibrium_with": ["solid CuO from the Materials Project", "solid AgCl from the Materials Project", "solid Ag₂Cu₂O₃ from the Materials Project"]}, "unpaired_electrons": {"+1": 0, "0": 1}, "capture_of_a_carrier": {"charge_before": 0, "captures": "hole", "zero_phonon_line_eV": 0.58, "relaxation_energy_eV": 0.09, "mean_phonon_energy_meV": null, "huang_rhys_factor": null, "classical_barrier_to_nonradiative_capture_eV": null, "emission_peak_if_radiative_eV": 0.49, "emission_width_at_300_K_eV": 0.16}}, "ground_state": {"method": "r²SCAN", "program": "our DFT code", "energy_above_hull_meV_per_atom": 28, "magnetic_order": "none"}, "notes_on_the_results": {"notes": ["Aligned by the mean electrostatic potential, HSE06's valence-band top lies 0.77 eV below r²SCAN's, and its conduction-band bottom 0.18 eV above r²SCAN's, whose bands overlap by 0.06 eV with the supercell's settings. Since its bands meet or nearly do, r²SCAN's edges needn't be the same states as HSE06's, so whatever rests on them is rough. Unless it is said below, a deep level stays put while those edges move, so its depth changes by that edge's shift.", "The formation energies and levels are from single points in our DFT code with r²SCAN, at the same k-point, on the structures that VASP relaxed: the perfect cell's and the defect's at charges of +1, 0 and −1. The elements' energies are our DFT code's too, as the chemical potentials are. The structures, the spins, the orbitals that decide which states count and the relaxation that follows a capture are VASP's. So are r²SCAN's own gap and band edges above.", "No negative state was found to be stable in the gap (though the crossing (0/−1) lies only 0.47 eV inside the conduction band).", "At a charge of +1, it has 2 Cu at 2.23 Å and 1 Ag at 2.46 Å, where O had 2 Cu at 1.85 Å and 1 Ag at 2.15 Å, and lies 0.3 Å off the site. At a charge of 0, with one unpaired electron and 46% of the atoms' spin on two Cu, it has 2 Cu at 2.25 Å and 3 Ag at 2.45 to 2.73 Å, where O had 2 Cu at 1.85 Å and 3 Ag at 2.15 to 2.75 Å, and lies 0.3 Å off the site.", "By these energies the crystal can't form from O₂ at 1000 K and 1 bar (−1.10 eV for O), so the growth that needs the least of that gas is taken, whether or not it is the best.", "At a charge of 0 the defect can capture a hole from the valence-band top, which frees 0.58 eV. The atoms then move, by 0.8 amu^½ Å in mass-weighted distance, and give 0.09 eV to phonons, so the emission peaks at 0.49 eV. Of that relaxation, 0.05 eV is the correction for the cell's size, mostly for the ions' polarisation beyond it. The motion and its forces are only those within the cell. They relax too little within the cell for the phonons' energy to be told from noise, but by a classical estimate the band is 0.16 eV wide at half its height at 300 K. As it came, that energy is 49 meV, for a Huang–Rhys factor of 1.8, which is only for information. The two states' parabolas cross 0.68 eV up, which is the classical barrier to capture without light. Any error in HSE06's gap passes into these energies. With so little relaxation the barrier can't be told from noise either. In our tests in GaN, this method's emission peaks were 0.15 to 0.9 eV too low.", "At a charge of −1 the extra electrons spread widely from each of the search's usual starting structures that settled in PBEsol, whose conduction band lies too low. So four distorted starting structures were relaxed again at a k-point where that band lies 0.11 eV higher. None gave a settled structure with those electrons localised in the gap. A DX centre isn't ruled out.", "The supercell's shape and volume were held, and the strain around this Cl reaches its images, so the formation energies may be too high or too low.", "At a charge of −1, where it isn't stable, the last carriers may be the band's own, which only so small a cell holds near the defect. The level (+1/0) lies inside r²SCAN's own valence band, and would leave the gap if it moved with that edge to HSE06's. Only the nearest neighbours are listed, so longer bonds may be left out.", "The remaining notes are on the crystal's structure and ground state.", "The crystal lies 28 meV per atom above another structure of this formula, in space group P6_3/mmc.", "The ground state's bands, in r²SCAN, touch or overlap only slightly, and that functional can close a real gap."]}, "run_times": {"this_property": ["Our DFT code, r²SCAN single point (4 atoms, 192 k-points): 5 s on 4 vCPUs (AMD EPYC).", "Our DFT code, r²SCAN single point (4 atoms, 4,608 k-points): 12 s on 16 vCPUs (AMD EPYC).", "Our DFT code, HSE06 single point with band energies (4 atoms, 300 k-points, bands at 6 k-points): 68 s on 16 vCPUs (AMD EPYC).", "Our DFT code, HSE06 single point (4 atoms, 300 k-points): 33 s on 16 vCPUs (AMD EPYC).", "Our DFT code, r²SCAN single point with band energies (4 atoms, 432 k-points, bands at 4 k-points): 7 s on 4 vCPUs (AMD EPYC).", "Our DFT code, r²SCAN DFPT permittivity and Born charges with their ground state, stopped by an error (4 atoms, 192 k-points): 45 s on 16 vCPUs (AMD EPYC).", "Our DFT code, HSE06 DFPT permittivity and Born charges with their ground state (4 atoms, 192 k-points): 8.1 min on 16 vCPUs (AMD EPYC).", "Our DFT code, r²SCAN DFPT Γ-point phonons with their ground state (4 atoms, 192 k-points): 5.2 min on 4 vCPUs (AMD EPYC).", "pydefect, finite-size charge corrections, 17 runs: 2 to 4 s each on 4 vCPUs, summing to 41 s.", "Our DFT code, r²SCAN single point, 4 runs (80 atoms, 1 k-point): from 88 s (charged cell) to 4.0 min (spin-polarised) on 4 vCPUs (Intel Xeon), summing to 8.6 min.", "Its runs, timed or not, include those on the perfect crystal, and any on an element, but not those behind its hull of competing phases."]}}